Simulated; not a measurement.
{"formula": "ScAl7N8", "space_group": "Cm", "property": "a dopant's or impurity's charge states, levels and formation energy", "of": {"defect": "S on N's site", "site": ["N", "2a", 0.7005, 0, 0.0034]}, "series": ["Guests on N's site in ScAl7N8 (Cm)", "S on N's site in different crystals"], "results": {"r²SCAN": {"method": {"name": "r²SCAN supercell at one k-point, searched from several starting structures in PBEsol, corrected for its size, and set against HSE06's band edges, with the energies of the states that are stable or nearly so from a larger supercell of 128 atoms", "program": "VASP 6.6.1 for the supercells and the alignment of the band edges, and our DFT code for the host's permittivities, gap in HSE06 and competing phases, with our own scripts for the search, the relaxations and the size correction", "known_error": "As it's run here, 16 levels of single donors were 0.12 eV from measured ones on average, or 39% of their mean depth. It gave no value for 4 more, which may be the harder ones. The tests of the method as it's run here weren't blind: the calculation, and our rules for which values count, were refined after results on those cases had been seen, though nothing was fitted to them. With earlier builds and no larger supercell, a blind test missed our pass mark on 20 donors, whose depths were 0.15 eV from measured ones on average (75% of the mean depth). Formation energies were checked only for 8 interstitial 3d metals in Si, and were 0.43 eV (16%) from measured ones on average, and mostly too low.", "formation_energies": "They are VASP's, all lowered by 0.15 eV, which is our DFT code's difference from it on single points at a charge of +1, each with its own elements. That is because VASP's PAW files here are lighter."}, "values": {"host_band_gap_in_HSE06_eV": 5.35, "stable_charges": [1, 0], "further_charges_may_be_stable": true, "transition_levels": [{"charges": "+1/0", "rests_on": "the carrier's orbital in the distorted cell without it, which avoids self-interaction", "above_valence_band_eV": 4.91, "below_conduction_band_eV": 0.44, "kind": "electron localised at the defect"}], "formation_energy_with_fermi_level_at_valence_band_top_eV": {"+1": -1.67, "0": 3.23, "-1": 9.21}, "formation_energy_with_fermi_level_in_mid_gap_eV": 1.0, "growth_for_these_energies": {"favours_the_defect": "most", "chemical_potentials_from_elements_at_0_K_eV": {"S": -2.97, "N": -3.05}, "in_equilibrium_with": ["the phases into which the crystal would decompose, in its place", "solid ScAl₃ from the Materials Project", "solid AlN from the Materials Project", "solid ScN from the Materials Project", "solid Sc₅S₆ from Alexandria"]}, "unpaired_electrons": {"+1": 0, "0": 1}}, "bader_charges": {"method": "Bader's partition of r²SCAN's density in our DFT code, on VASP's structures and spins, in units of e. They are usually much smaller than formal charges.", "by_the_cell's_charge": {"+1": {"guest": -1.72, "atom_that_it_replaces": -2.49, "nearest_neighbours": [{"element": "Sc", "count": 1, "mean_charge": 1.91, "in_the_perfect_crystal": 1.87}, {"element": "Al", "count": 4, "mean_charge": 2.48, "in_the_perfect_crystal": 2.5}]}}}, "second_code": {"method": "Our DFT code repeated the stable states in r²SCAN as single points on VASP's structures and spins, with its own PAW files and its own energies of the elements. It then searched each for a lower electronic state, with the spin free and the atoms held. The structures, the band edges, any change in a larger supercell and any hydrogen-like estimate are taken from the first calculation, so those aren't checked. For a localised carrier only the closed shell at its structure was repeated, since its energy is taken from that.", "levels_above_valence_band": {"(+1/0)": {"VASP_eV": 4.91, "dft_eV": 4.92, "difference_as_percent_of_the_gap": 0.2}}, "formation_energy_from_the_elements_in_mid_gap": {"dft_eV": 1.08, "difference_as_percent": -12.3}, "search_by_charge": {"+1": "It found no state more than 0.05 eV lower."}}}, "HSE06": {"method": {"name": "HSE06 supercell at one k-point, with the atoms relaxed from where r²SCAN left them after a search in PBEsol, and corrected for its size, with r²SCAN's changes of energy in a larger supercell of 128 atoms", "program": "Our DFT code, after the semilocal runs in VASP 6.6.1, with our own scripts for the search, the relaxations and the size correction", "known_error": "As it's run here, 19 levels of single donors were 0.10 eV from measured ones on average, or 32% of their mean depth. It gave no value for 1 more, which may be the harder ones. The tests of the method as it's run here weren't blind: the calculation, and our rules for which values count, were refined after results on those cases had been seen, though nothing was fitted to them. With an earlier build of VASP, no larger supercell and the atoms held, a blind test missed our pass mark on 20 donors, whose depths were 0.13 eV from measured ones on average (59% of the mean depth)."}, "values": {"host_band_gap_eV": 5.35, "stable_charges": [1, 0], "further_charges_may_be_stable": true, "transition_levels": [{"charges": "+1/0", "above_valence_band_eV": null, "below_conduction_band_eV": null}]}}, "DD-RSH-CAM": {"method": {"name": "DD-RSH-CAM supercell at one k-point, with the atoms relaxed from where r²SCAN left them after a search in PBEsol, and corrected for its size, with r²SCAN's changes of energy in a larger supercell of 128 atoms", "program": "Our DFT code, after the semilocal runs in VASP 6.6.1, with our own scripts for the search, the relaxations and the size correction", "known_error": "As it's run here, 20 levels of single donors were 0.15 eV from measured ones on average, or 50% of their mean depth, and mostly too deep. The tests of the method as it's run here weren't blind: the calculation, and our rules for which values count, were refined after results on those cases had been seen, though nothing was fitted to them. With an earlier build of VASP, no larger supercell and the atoms held, a blind test missed our pass mark on 17 donors, whose depths were 0.19 eV from measured ones on average (79% of the mean depth)."}, "values": {"host_band_gap_eV": 6.0, "stable_charges": [1, 0], "further_charges_may_be_stable": true, "transition_levels": [{"charges": "+1/0", "above_valence_band_eV": null, "below_conduction_band_eV": null}]}}}, "formation_energy_from_the_elements_in_mid_gap": {"about": "The guest comes from its element at 0 K, and any atom that it replaces returns to its own, so no compound limits their chemical potentials. The Fermi level is in the middle of HSE06's gap, and each method has its own lowest charge there. The elements have r²SCAN's structures and magnetic orders in each method, but for weak moments and moves worth under 0.05 eV, and any change that r²SCAN found in a larger supercell is added in each. Unless it's noted otherwise, the r²SCAN and rev-vdW-DF2 values are VASP's, shifted by our DFT code's difference from it on single points in r²SCAN. The HSE06 value comes from the same code and supercells as its levels, with no dispersion forces. The rev-vdW-DF2 value comes from single points in VASP on r²SCAN's structures and spins, at each charge within 0.5 eV of the lowest in r²SCAN. HSE06's and rev-vdW-DF2's formation energies haven't been checked against measurements.", "r²SCAN": {"program": "VASP, shifted towards our DFT code", "charge": 1, "energy_eV": 1.08}, "HSE06": {"program": "our DFT code", "charge": 1, "energy_eV": 0.88, "by_charge_with_fermi_level_at_valence_band_top_eV": {"+1": -1.8}}, "rev-vdW-DF2": {"program": "VASP, shifted towards our DFT code", "charge": 1, "energy_eV": 1.3}, "agreement": {"on_the_sign": "they agree", "spread_eV": 0.42, "spread_as_percent_of_the_mean_size": 39}}, "explaining_quantities": {"about": "These are for the first supercell, and the charges that came out stable, except those whose energy is only an estimate. Each functional relaxes from the last one's structure, and stops once it's predicted to gain under 8 meV more (16 in r²SCAN, after its first step), so distances may be a few hundredths of an Å off its own minimum, or still the last one's. One k-point can split bonds that should be equal, by as much as 6% for a soft centre in a narrow gap, and so a splitting of that size doesn't show a real distortion. A guest's move off its site may be false too. Orbitals are Kohn–Sham ones at the supercell's one k-point, which misses the band edges, and count from that functional's own valence-band top with no correction for the cell's charge, so they aren't transition levels. The nearest atoms needn't all be bonded.", "host_band_edges_on_r²SCAN's_structure_with_the_mean_potentials_aligned": {"r²SCAN": {"valence_band_top_eV": 0.0, "conduction_band_bottom_eV": 4.67}, "HSE06": {"valence_band_top_eV": -0.62, "conduction_band_bottom_eV": 4.72}}, "host_static_permittivity_in_r²SCAN_principal_values": [8.4, 8.5, 10.1], "r²SCAN": {"moments_and_shares": "within VASP's atomic spheres", "nearest_atoms_of_the_replaced_atom_Å": {"Al": [1.93, 1.93, 1.93, 1.95]}, "by_charge": {"+1": {"no_atom_moved_in_this_functional": true, "nearest_atoms_Å": {"Al": [2.26, 2.26, 2.26, 2.38]}, "guest_off_its_site_Å": 0.08, "largest_move_of_a_host_atom_Å": 0.5, "the_cell's_moment_μB": 0, "highest_filled_orbital": {"eV": -0.07, "percent_on_the_guest": 4}, "lowest_empty_orbital": {"eV": 5.01, "percent_on_the_guest": 0}}, "0": {"nearest_atoms_Å": {"Al": [2.25, 2.25, 2.25, 2.52]}, "guest_off_its_site_Å": 0.08, "largest_move_of_a_host_atom_Å": 0.65, "percent_of_the_trapped_carrier_on_the_guest": 0}}}, "HSE06": {"moments_and_shares": "Hirshfeld's and Voronoi's, in our DFT code", "nearest_atoms_of_the_replaced_atom_Å": {"Al": [1.93, 1.93, 1.93, 1.96]}, "by_charge": {"+1": {"no_atom_moved_in_this_functional": true, "nearest_atoms_Å": {"Al": [2.26, 2.26, 2.26, 2.38]}, "guest_off_its_site_Å": 0.08, "largest_move_of_a_host_atom_Å": 0.5, "the_cell's_moment_μB": 0, "highest_filled_orbital": {"eV": -0.08, "percent_on_the_guest": 6}, "lowest_empty_orbital": {"eV": 5.89, "percent_on_the_guest": 1}}}}, "DD-RSH-CAM": {"moments_and_shares": "Hirshfeld's and Voronoi's, in our DFT code", "nearest_atoms_of_the_replaced_atom_Å": {"Al": [1.93, 1.93, 1.93, 1.96]}, "by_charge": {"+1": {"nearest_atoms_Å": {"Al": [2.25, 2.26, 2.26, 2.4]}, "guest_off_its_site_Å": 0.07, "largest_move_of_a_host_atom_Å": 0.51, "the_cell's_moment_μB": 0, "highest_filled_orbital": {"eV": -0.09, "percent_on_the_guest": 8}, "lowest_empty_orbital": {"eV": 6.84, "percent_on_the_guest": 1}}}}}, "structure": {"host": {"relaxed_in": "r²SCAN", "relaxed_by": "our DFT code", "cell": {"a": 10.037, "b": 6.322, "c": 7.426, "beta": 132.42}, "sites": [["Sc", "2a", 0, 0, 0], ["Al", "2a", 0.0914, 0, 0.6677], ["Al", "2a", 0.5068, 0, 0.0055], ["Al", "2a", 0.5827, 0, 0.6645], ["Al", "4b", 0.2545, 0.253, 0.5017], ["Al", "4b", 0.3413, 0.2476, 0.1728], ["N", "2a", 0.2063, 0, 1.0004], ["N", "2a", 0.2828, 0, 0.6684], ["N", "2a", 0.7005, 0, 0.0034], ["N", "2a", 0.7621, 0, 0.6476], ["N", "4b", 0.0329, 0.2643, 0.1804], ["N", "4b", 0.4455, 0.2523, 0.5034]], "starting_structure": "an ordered model of a disordered alloy, made by putting other elements into a structure from the Materials Project or the Crystallography Open Database and relaxing it with the learned potential PET-OMat"}, "defect_in_r²SCAN": {"supercell_vectors_Å": [[-5.012, 6.322, 5.48], [5.012, 6.322, -5.48], [-5.026, 6.322, -5.484]], "the_16_nearest_atoms_from_the_guest_by_charge_Å": {"+1": [["Al", 0.7, 0.0, -2.15], ["Al", 0.77, 1.83, 1.08], ["Al", 0.77, -1.83, 1.08], ["Al", -2.38, 0.0, 0.01], ["Sc", 3.11, 0.0, -0.03], ["N", -2.51, 0.0, -1.89], ["N", -2.58, 1.53, 1.01], ["N", -2.58, -1.53, 1.01], ["N", 0.18, 3.2, -0.01], ["N", 0.18, -3.2, -0.01], ["N", 0.03, -1.6, 2.78], ["N", 0.03, 1.6, 2.78], ["N", 2.54, 0.0, -1.99], ["N", 0.02, -1.62, -2.8], ["N", 0.02, 1.62, -2.8], ["N", 2.6, 1.69, 0.99]], "0": [["Al", 0.69, 0.0, -2.14], ["Al", 0.77, -1.82, 1.08], ["Al", 0.77, 1.82, 1.07], ["Al", -2.52, 0.0, 0.01], ["Sc", 3.03, -0.02, -0.07], ["N", -2.5, 0.0, -1.9], ["N", -2.58, -1.54, 1.03], ["N", -2.59, 1.54, 1.03], ["N", 0.19, 3.2, -0.01], ["N", 0.19, -3.2, -0.01], ["N", 0.03, 1.6, 2.79], ["N", 0.03, -1.6, 2.79], ["N", 0.03, -1.62, -2.8], ["N", 0.02, 1.62, -2.8], ["N", 2.52, 0.01, -2.08], ["N", 2.59, -1.75, 1.05]]}}}, "notes": {"on all the methods": ["Charges from +1 to −3 were calculated, in a supercell of 64 atoms whose images lie 9.8 Å apart. There, at one mean-value k-point, away from Γ, VASP relaxed 88 defect structures with PBEsol, and then, with r²SCAN, the best at each charge that the defect held. A relaxation stops, often at its first step in the second functional, once it is predicted to gain under 4 meV more in the first or 8 meV in the second (16 after its first step), and that gain is counted. One that runs out of steps may have up to 50 meV left. The size correction (after Kumagai and Oba) uses a static permittivity of 8.4 to 10.1 by axis. Of the structures in PBEsol, 4 began from random distortions on the reported site, at a charge of +1. Where PBEsol left other forms near the best there, the lowest few were relaxed in r²SCAN too. Last, five in PBEsol began from the best structure of a nearby charge. That stage found no clearly lower state that is counted. Each of three sites of N had its own search through the charges. The numbers here are for the site N3, on which the defect costs least in r²SCAN, to within 0.05 eV, at a charge of 0. Of the six sites that N has, only three were calculated.", "The levels on the other sites are only for information, and are from r²SCAN's energies in the first supercell, counted from HSE06's valence-band top. On N4 it costs 1.15 eV more in mid-gap, and has (+1/0) at 4.50 eV. On N5 it costs 1.26 eV more in mid-gap, and has (+1/0) at 4.42 eV.", "Only the nearest neighbours are listed, so longer bonds may be left out.", "An element's sites are numbered in the order in which the structure lists them.", "Every value leaves out spin–orbit coupling, which in r²SCAN hardly changes the host's gap.", "The host was relaxed with its symmetry kept. On a coarser k-mesh that both codes took, VASP's gap with the supercell's PAW files differs from our DFT code's in HSE06 by −0.011 eV (−0.2%), and in DD-RSH-CAM by −0.051 eV (−0.8%). The conduction-band bottom is set by our DFT code's gap, so depths below it from VASP's cells would change by as much against VASP's own.", "DD-RSH-CAM's share of exact exchange comes from the electronic permittivity in r²SCAN, and wasn't made self-consistent. Fitted to the screening in the random-phase approximation on r²SCAN's bands, its inverse range is 1.42 Å⁻¹.", "The search can still miss a lower structure. In 91 settled defects of a random sample, twelve further random starting structures at each charge that they held lowered the least energy at some Fermi level by over 0.1 eV in 11, in r²SCAN's first supercell. The median of those falls was 0.4 eV (17% of the gap), and the largest 1.9 eV. Counting unstable charges too, 27 of 424 states fell by over 0.1 eV. This record's values include no such further random structures.", "To scale any error here, 0.1 eV is 1.9% of this crystal's gap in HSE06. The tests and other runs of ours that the methods' notes cite mostly used earlier builds of the programs."], "on r²SCAN": ["Aligned by the mean electrostatic potential, HSE06's valence-band top lies 0.62 eV below r²SCAN's, and its conduction-band bottom 0.05 eV above r²SCAN's, whose gap is 4.67 eV with the supercell's settings. Unless it is said below, a deep level stays put while those edges move, so its depth changes by that edge's shift.", "With r²SCAN, VASP also relaxed the states that are stable or nearly so in a larger supercell, of 128 atoms whose images lie 11.9 Å apart, and corrected them likewise. That changed their energies by −0.07 eV at +1 and +0.23 eV at 0 with the electron trapped. The results include those changes, while the structures are the first cell's. Any other charge takes the change of the nearest one that was repeated without a trapped carrier. Counting from the valence-band top, the first cell alone gave (+1/0) at 4.61 eV. A still larger cell might move (+1/0) by up to as much again, either way.", "At the level (+1/0) the electron is localised on a single Sc (one with 4 N and 1 S neighbours). Its energy is taken from the orbital that it fills, in the distorted cell with that orbital empty, since r²SCAN would spread it out, and moves with the conduction-band bottom from r²SCAN to HSE06. It isn't known whether the defect can turn negative, since no starting structure put a second electron into the first one's distortion.", "At a charge of +1, it has 4 Al at 2.26 to 2.38 Å and 1 Sc at 3.11 Å, where N had 4 Al at 1.93 to 1.95 Å and 1 Sc at 3.02 Å. At a charge of 0 the defect has the localised electron. 86% of its orbital is on one Sc. The Sc's 4 bonds to N, of 2.04 to 2.13 Å, lengthen by between 0.02 and 0.22 Å, and its bond to S, of 3.11 Å, shortens by 0.08 Å.", "These energies put the crystal 84 meV per atom above its competing phases of other formulas, so it is taken as level with them, which narrows the chemical potentials' range or fixes them.", "At a charge of 0 the defect can capture a hole from the valence-band top, which frees 4.90 eV. The atoms then move, by 1.3 amu^½ Å in mass-weighted distance, and give 0.61 eV to phonons, so the emission peaks at 4.30 eV. That relaxation includes its change of −0.12 eV from the first supercell to the larger one in r²SCAN, since that cell changed the two charges' energies unequally. Of the first supercell's 0.73 eV, 0.22 eV is the correction for the cell's size, mostly for the ions' polarisation beyond it. The motion and its forces are only those within the cell. By the forces that set off that motion, the phonons' mean energy is 77 meV, and so the Huang–Rhys factor is 7.9. That makes the band 0.51 eV wide at half its height in the cold, and 0.53 eV at 300 K. The two states' parabolas cross 7.6 eV up, which is the classical barrier to capture without light. Any error in HSE06's gap passes into these energies. Stiff modes rule the phonons' mean energy, so the Huang–Rhys factor is a lower bound. The hole is taken from its band's edge, though by this method it first traps itself in this crystal, by 0.40 eV, which would lower the zero-phonon line by as much. In our tests of an earlier version of this method in GaN, emission peaks were 0.15 to 0.9 eV too low, or 4 to 26% of its gap.", "With the Fermi level at the valence-band top, the formation energy is 15.04 eV at a charge of −2 and 21.00 eV at −3. By these runs those charges are never stable, and in a larger cell the defect may not keep them.", "N₂ is taken as no richer than at 1000 K and 1 bar, and all else is at 0 K. With the Fermi level less than 1.67 eV above the valence-band top its energy is below zero, so it would form until it had pushed the Fermi level back. No growth is in equilibrium with so unstable a crystal. ", "The supercell's shape and volume were held, and the strain around this S reaches its images, so the formation energies may be too high or too low.", "HSE06 often makes so wide a gap too narrow, by a few tenths of an eV or, in the widest, by over 2 eV, so levels may lie further from one edge or both than is given, and one just inside the true gap may be missed. The edges' error also passes into the formation energies of charged states, and of those with a shallow or localised carrier.", "The chemical potentials rest on energies at 0 K in r²SCAN, by our DFT code, of the elements, the host and any competing phases, each relaxed within its symmetry and searched for lower magnetic states in small cells. Those phases were picked from lists of known and predicted crystals by earlier calculations and learned potentials' estimates, so one may have been missed. Unmeasured cells that seem to be only the host with a little of the guest weren't counted.", "The potentials depend on a compound of which our lists have no measured structure. If it isn't really so stable, the defect would usually cost less."], "on HSE06": ["Our DFT code then relaxed the perfect cell and six of the defect's structures in HSE06, on the same lattice. The perfect cell's atoms moved by up to 0.01 Å, which gained 0.01 eV, and the defect's structures were given the same moves beforehand. The valence-band top and the gap of 5.35 eV are HSE06's by our DFT code for the crystal's own cell, whose atoms were relaxed likewise, but on a k-mesh and with its symmetry kept. That hardly changed the gap.", "At each structure's end our DFT code searched for a lower electronic state, with the net spin free. The atoms were held in that search, so it can miss a state that is lower only once they have moved. For the states that count it found none more than 0.03 eV lower.", "With r²SCAN, VASP also relaxed the states that are stable or nearly so in a larger supercell, of 128 atoms whose images lie 11.9 Å apart, and corrected them likewise. That changed their energies by −0.07 eV at +1 and +0.23 eV at 0. HSE06 wasn't run in that cell, and its energies at those charges are given the same changes. A still larger cell might move a level by up to as much again, either way. Any other charge takes the change of the nearest one that was repeated without a trapped carrier. Where its own electron is spread and not trapped, that state takes the change of the one without it.", "As the Fermi level rises through the gap, the defect's charge goes from +1 to 0. (+1/0) isn't settled: at a charge of 0, the study in r²SCAN, with self-interaction taken out, traps its electron, and the hybrid binds it less than that study does, and by under 0.6 eV if at all, starting from a structure from that study. It isn't known whether the defect can turn negative.", "Counting from the valence-band top, the study from r²SCAN's energies, in the same gap, has (+1/0) at 4.90 eV. That study's energy at a charge of 0 isn't plain r²SCAN's, whose self-interaction tends to spread a carrier. The trapped electron's energy is taken from its orbital, as calculated in the same structure without that carrier.", "At a charge of +1, it has 4 Al at 2.26 to 2.38 Å and 1 Sc at 3.11 Å, where N had 4 Al at 1.93 to 1.95 Å and 1 Sc at 3.02 Å.", "The defect's own relaxation in HSE06 gained 0.00 eV at +1, 0.02 eV at −1, 0.01 eV at −2 and 0.01 eV at −3. With self-interaction taken out, the study in r²SCAN traps an electron 0.44 eV from the conduction-band bottom, at a charge of 0. Methods can differ by half an eV or more on such a carrier, even on one structure.", "These further numbers aren't settled. A state at a charge of 0 isn't counted, since a carrier is bound less than in r²SCAN with its self-interaction taken out. If it is counted, then by HSE06's own states, at +1, 0, −1, −2 and −3, (+1/0) lies 0.09 eV inside the conduction band.", "No starting structure put a second electron into the first one's distortion, so a state with two may lie lower than any here, which would deepen its level or add one.", "HSE06 often makes so wide a gap too narrow, by a few tenths of an eV or, in the widest, by over 2 eV, so levels may lie further from one edge or both than is given, and one just inside the true gap may be missed."], "on DD-RSH-CAM": ["Our DFT code then relaxed the perfect cell and eight of the defect's structures in DD-RSH-CAM, on the same lattice. The perfect cell's atoms moved by up to 0.01 Å, which gained 0.01 eV, and the defect's structures were given the same moves beforehand. The valence-band top and the gap of 6.00 eV are DD-RSH-CAM's by our DFT code for the crystal's own cell, whose atoms were relaxed likewise, but on a k-mesh and with its symmetry kept. That hardly changed the gap. DD-RSH-CAM's share of exact exchange falls from 100% at short range to 22% at long range, which is the inverse of the crystal's electronic permittivity, and is half way between at 0.3 Å.", "At each structure's end our DFT code searched for a lower electronic state, with the net spin free. The atoms were held in that search, so it can miss a state that is lower only once they have moved. For the states that count it found none more than 0.03 eV lower.", "With r²SCAN, VASP also relaxed the states that are stable or nearly so in a larger supercell, of 128 atoms whose images lie 11.9 Å apart, and corrected them likewise. That changed their energies by −0.07 eV at +1 and +0.23 eV at 0. DD-RSH-CAM wasn't run in that cell, and its energies at those charges are given the same changes. A still larger cell might move a level by up to as much again, either way. Any other charge takes the change of the nearest one that was repeated without a trapped carrier. Where its own electron is spread and not trapped, that state takes the change of the one without it.", "As the Fermi level rises through the gap, the defect's charge goes from +1 to 0. (+1/0) isn't settled: at a charge of 0, the study in r²SCAN, with self-interaction taken out, traps its electron, and the hybrid binds it less than that study does, and by under 0.6 eV if at all, starting from a structure from that study. It isn't known whether the defect can turn negative.", "Counting from the valence-band top, the study from r²SCAN's energies, in HSE06's gap of 5.3 eV, has (+1/0) at 4.90 eV. That puts (+1/0) 0.44 eV below HSE06's conduction-band bottom. That study's energy at a charge of 0 isn't plain r²SCAN's, whose self-interaction tends to spread a carrier. The trapped electron's energy is taken from its orbital, as calculated in the same structure without that carrier.", "At a charge of +1, it has 4 Al at 2.25 to 2.40 Å and 1 Sc at 3.09 Å, where N had 4 Al at 1.93 to 1.96 Å and 1 Sc at 3.02 Å.", "The defect's own relaxation in DD-RSH-CAM gained 0.01 eV at +1, 0.03 eV at −1, 0.03 eV at −2 and 0.02 eV at −3. With self-interaction taken out, the study in r²SCAN traps an electron 0.44 eV from the conduction-band bottom, at a charge of 0. Methods can differ by half an eV or more on such a carrier, even on one structure.", "These further numbers aren't settled. A state at a charge of 0 isn't counted, since a carrier is bound less than in r²SCAN with its self-interaction taken out. If it is counted, then by DD-RSH-CAM's own states, at +1, 0, −1, −2 and −3, (+1/0) lies 0.01 eV inside the conduction band.", "No starting structure put a second electron into the first one's distortion, so a state with two may lie lower than any here, which would deepen its level or add one."]}, "run_times": ["HSE06 single point, with a search for lower states, in our DFT code (64 atoms): 113 s on 8 vCPUs (AMD EPYC).", "HSE06 relaxation, with a search for lower states, in our DFT code, 7 runs (64 atoms): 65 to 1,656 s each on 8 vCPUs (AMD EPYC, Intel Xeon).", "HSE06 band edges of the host in our DFT code (16 atoms): 15 s on 16 vCPUs (AMD EPYC).", "HSE06 relaxation of the host's own cell in our DFT code (16 atoms): 73 s on 8 vCPUs (Intel Xeon).", "HSE06 band edges of the host in our DFT code (16 atoms): 43 s on 8 vCPUs (AMD EPYC).", "DD-RSH-CAM single point, with a search for lower states, in our DFT code (64 atoms): 198 s on 8 vCPUs (AMD EPYC).", "DD-RSH-CAM relaxation, with a search for lower states, in our DFT code, 9 runs (64 atoms): 95 to 1,909 s each on 8 vCPUs (AMD EPYC, Intel Xeon).", "DD-RSH-CAM band edges of the host in our DFT code (16 atoms): 23 s on 16 vCPUs (AMD EPYC).", "DD-RSH-CAM relaxation of the host's own cell in our DFT code (16 atoms): 127 s on 8 vCPUs (Intel Xeon).", "DD-RSH-CAM band edges of the host in our DFT code (16 atoms): 192 s on 8 vCPUs (Intel Xeon).", "HSE06 single point of a reference in our DFT code, 2 runs (2 to 32 atoms): 8 to 83 s each on 8 vCPUs (AMD EPYC).", "r²SCAN single point, with a search for lower states, in our DFT code, 3 runs (64 atoms): 20 to 70 s each on 8 vCPUs (AMD EPYC, Intel Xeon).", "r²SCAN single point of a reference in our DFT code, 2 runs (2 to 32 atoms): 3 to 6 s each on 8 vCPUs (AMD EPYC)."]}